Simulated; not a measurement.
{"subject": "Diffusion of one Ru adatom on two layers of pseudomorphic Pt on Ru(0001)", "series": ["Adatoms on two layers of pseudomorphic Pt on Ru(0001), in which the adatom changes", "Ru adatoms on Ru(0001), with a pseudomorphic cap beneath them, in which the cap changes"], "substrate": "The cell has Pt₃₂Ru₄₈ and one adatom, in 10.79 × 10.79 Å at 60°, and is 24.0 Å high. It was cut from the hcp crystal (a = 2.697 Å in r²SCAN+rVV10, and r²SCAN+rVV10's c/a of 1.577), with close-packed rows along x, and its lowest 32 atoms are held. The added element's arrangement is a chosen model, begun on the sites that continue the metal's own stacking, and wasn't compared with others, such as mixed, clustered or misfitted ones. The clean slab was relaxed in each semilocal method, also from one random shake, which found nothing lower by over 0.02 eV. No other reconstruction was tried, whatever the real face does.", "method": {"r²SCAN+rVV10": "Plane-wave PAW in the DFT code, with a cutoff of 570 eV (the middle of a smooth one), 3 × 3 k-points centred on Γ, Gaussian smearing of 0.15 eV extrapolated to zero, and a dipole correction. Spin is collinear, with a free moment. Each site and saddle is converged to 0.03 eV/Å on DFT's own forces, and each saddle's DFT curvature along its path is negative or nearly zero, unless a doubt says otherwise. Forces had an SCF tolerance of 1e-6 eV an atom, which is looser than the default. Each energy had the default, and the program's search for lower electronic states.", "PBEsol": "Converged in the same way at its own lattice constant (-0.2%), with a cutoff of 420 eV. Its points began at r²SCAN+rVV10's, and it had no search of its own for other sites or paths.", "RPBE": "Converged in the same way at its own lattice constant (+1.4%), with a cutoff of 420 eV. Its points began at r²SCAN+rVV10's, and it had no search of its own for other sites or paths.", "search": "The learned potential PET-MAD-S v1.6.0, corrected to this case's 16 r²SCAN+rVV10 points, proposed the structures. From 6 unlike places it found 2 sites and traced 2 paths between sites, and 4 exchanges with one surface atom, of which DFT followed the lowest if it came within about 0.6 eV of the hops. Every energy here is DFT's, but which sites a saddle joins, and the stability of each point in other directions, rest on that corrected potential. An exchange that DFT didn't follow can still end far below the adatom's lowest site.", "left_out": "The energies have no zero-point or thermal part, and no spin–orbit coupling. The cell is neutral, and the surface has no defects but those named."}, "known_errors": ["No measurement on a strained, capped, alloyed or partly covered metal was compared. Against 87 measured barriers on flat faces, mostly of metals, r²SCAN+rVV10's median error is 26% (0.08 eV), more often too high than too low, which misses our mark of 20%. Between cases that share an adatom or a substrate and differ by over 0.1 eV, it has the right order in 169 of 186 pairs, with a mean error of 47% of the mean difference. The measurements have errors too, and those of different laboratories sometimes differ severalfold. On the 67 that all three have, the median errors are 25% in r²SCAN+rVV10, 26% in PBEsol and 19% in RPBE.", "Against 26 measured adsorption energies of metal atoms, nearly all on metals, r²SCAN+rVV10's median error is 26% (0.53 eV; always guessing the measured median gives 15%), and it binds too strongly in 21. That misses our mark of 10%.", "A harder search from other starts, begun on another potential, was made for 24 random cases of this sort. It changed none of 31 barriers by over 0.03 eV, and 2 more had a value in only one of the searches. Rearranged structures are only met by chance, and it met one over 0.1 eV below the usual search's lowest in 1 of those cases. In one its lowest site was 1.6 eV (20%) higher.", "In 15 random cases on flat metals, two more layers with a finer k-mesh and more vacuum changed barriers by a mean of 0.01 eV (2% of their mean size) and at most 0.03 eV, and adsorption energies by a mean of 0.04 eV (1% or less of their mean size) and at most 0.14 eV. In 1 case the larger cell gave no barrier. In one more the two cells' lowest sites were unlike structures, 2.8 eV apart.", "In 11 random cases on flat metals, a wider cell changed barriers by a mean of 0.01 eV (3% of their mean size) and at most 0.07 eV, and adsorption energies by a mean of 0.04 eV (1% of their mean size) and at most 0.11 eV. In one more the two cells' lowest sites were unlike structures, 1.1 eV apart."], "meanings": "An adsorption energy is from the clean slab and the free atom, and is negative where the atom binds. A barrier for hopping is the highest saddle on the lowest route that was found from the adatom's lowest site to a copy of it, less that site's energy. A structure counts as rearranged, and not as a site, if an atom of the slab has left its place, or if the adatom lies over 2 Å below where it would touch the slab from above (by covalent radii).", "doubts": ["Some of these results are doubtful; see the notes after them."], "energies_eV": {"barrier for hopping, in the easiest direction": {"r²SCAN+rVV10": 0.172, "PBEsol": 0.186, "RPBE": 0.164}, "adsorption energy": {"r²SCAN+rVV10": -4.547, "PBEsol": -5.022, "RPBE": -3.796}}, "not_found": ["The adsorption energy in the rearranged structure isn't given in r²SCAN+rVV10, as a structure that it uses has a whole endless row of the surface slid along, which only so small a cell allows."], "agreement_between_methods": ["The barrier for hopping spans 0.022 eV among these 3 methods, or 13% of their mean size.", "The adsorption energy spans 1.226 eV among these 3 methods, or 28% of their mean size.", "They agree on the sign of each energy that more than one of them gives."], "rates_per_second": {"about": "At 25, 100, 250 and 400 °C, for crossing one copy of that saddle from the site that its barrier counts from, by transition-state theory with no tunnelling or recrossing. Every method takes r²SCAN+rVV10's prefactors, which treat the adatom alone, on a held slab, as a quantum harmonic oscillator. The prefactors haven't been checked against measurements, and an error of 0.1 eV in a barrier changes a rate 49-fold at 25 °C and 5.6-fold at 400 °C.", "hopping, in the easiest direction": {"prefactor": "2.5e12, 2.5e12, 2.5e12, 2.5e12 (from vibrations of 3.1, 3.1 and 6.0 THz at the site, and 3.9 and 6.0 THz across the saddle)", "note": "The barrier is under 3 kT from 400 °C in r²SCAN+rVV10 and RPBE. The motion is then no longer by separate hops, and the rate is only a scale.", "r²SCAN+rVV10": "3.1e9, 1.2e10, 5.4e10, 1.3e11", "PBEsol": "1.8e9, 7.6e9, 4.0e10, 9.9e10", "RPBE": "4.2e9, 1.5e10, 6.5e10, 1.5e11", "fastest_over_slowest": "2.4, 2, 1.6, 1.5"}}, "routes_in_r²SCAN+rVV10": {"barrier for hopping, in the easiest direction": "Routes of this height span the whole plane. On the corrected potential one of them has 2 moves, of 1.6 and 1.6 Å, and advances by (-1.4, 2.3) Å."}, "sites_and_saddles_in_r²SCAN+rVV10": {"lowest site": {"place": "an fcc hollow (above no atom of the second layer)", "nearest_neighbours_A": "3 Pt at 2.49", "height_over_the_clean_slab's_outermost_atom_A": 1.95, "most_displaced_atom_of_the_slab": "Pt, by 0.10 Å", "adatom's_Bader_charge_e": 0.57, "adatom's_Hirshfeld_moment_muB": 2.95, "cell's_moment_muB": 3.82, "change_in_the_work_function_eV": -0.95, "atoms_around_the_adatom_A": "Ru 0.00 0.00 0.00; Pt 0.00 1.63 -1.88; Pt 1.41 -0.82 -1.88; Pt -1.41 -0.82 -1.88; Pt 2.71 1.56 -1.93; Pt 0.00 -3.13 -1.93; Pt -2.71 1.56 -1.93"}, "saddle of the hop": {"energy_over_the_lowest_site_eV": 0.172, "place": "a bridge", "nearest_neighbours_A": "2 Pt at 2.45, 1 Pt at 2.79", "height_over_the_clean_slab's_outermost_atom_A": 1.91, "most_displaced_atom_of_the_slab": "Pt, by 0.21 Å", "adatom's_Bader_charge_e": 0.58, "adatom's_Hirshfeld_moment_muB": 2.97, "cell's_moment_muB": 4.01, "change_in_the_work_function_eV": -0.9, "adatom's_rough_share_of_the_motion_along_the_path": 0.89, "atoms_around_the_adatom_A": "Ru 0.00 0.00 0.00; Pt 1.46 0.10 -1.96; Pt -1.46 0.10 -1.96; Pt 0.00 -2.21 -1.70; Pt 0.00 2.40 -1.73; Pt 2.72 -2.26 -1.89; Pt -2.72 -2.26 -1.89; Pt 2.72 2.46 -1.90; Pt -2.72 2.46 -1.90"}, "other site 1": {"energy_over_the_lowest_site_eV": 0.072, "place": "an hcp hollow (above an atom of the second layer)", "nearest_neighbours_A": "3 Pt at 2.50", "height_over_the_clean_slab's_outermost_atom_A": 1.95, "most_displaced_atom_of_the_slab": "Pt, by 0.09 Å", "adatom's_Bader_charge_e": 0.58, "adatom's_Hirshfeld_moment_muB": 3.02, "cell's_moment_muB": 4.52, "change_in_the_work_function_eV": -0.95, "atoms_around_the_adatom_A": "Ru 0.00 0.00 0.00; Pt -1.41 0.81 -1.90; Pt 0.00 -1.62 -1.90; Pt 1.41 0.81 -1.90; Pt -2.71 -1.57 -1.93; Pt 0.00 3.13 -1.93; Pt 2.71 -1.57 -1.93"}, "rearranged structure": {"nearest_neighbours_A": "3 Pt at 2.50", "height_over_the_clean_slab's_outermost_atom_A": 1.94, "most_displaced_atom_of_the_slab": "Pt, by 1.59 Å, with its neighbours 1 Ru at 2.50, 2 Pt at 2.66, 2 Pt at 2.71, 2 Pt at 2.81, 2 Pt at 2.85 Å", "adatom's_Bader_charge_e": 0.57, "adatom's_Hirshfeld_moment_muB": 3.02, "cell's_moment_muB": 4.51, "change_in_the_work_function_eV": -0.99, "atoms_around_the_adatom_A": "Ru 0.00 0.00 0.00; Pt 1.40 -0.81 -1.91; Pt -1.40 -0.81 -1.91; Pt 0.00 1.62 -1.91; Pt 0.00 -3.13 -1.94; Pt 2.71 1.57 -1.94; Pt -2.71 1.57 -1.94"}}, "clean_surface": {"work_function_eV": {"r²SCAN+rVV10": 5.85, "PBEsol": 5.85, "RPBE": 5.57}, "top_layer's_d_band_centre_from_the_Fermi_level_eV": {"r²SCAN+rVV10": {"Pt": -2.4}}}, "free_atom": {"moment_muB": {"r²SCAN+rVV10": 4.0, "PBEsol": 4.0, "RPBE": 4.0}}, "notes_on_the_results": {"doubts": ["The search met a structure in which the atom has gone beneath the surface, or displaced or reacted with its atoms, and which is 0.72 eV lower in r²SCAN+rVV10. So any barriers are those of a metastable adatom, and the barrier to that structure, which wasn't calculated, may be lower.", "At the rearranged structure an atom far from the adatom has moved by 1.6 Å, so its energy probably depends on the cell's size."]}, "run_times": ["r²SCAN+rVV10 relaxation of a bulk metal in the DFT code (2 atoms): 12 s on 8 vCPUs (AMD EPYC).", "r²SCAN+rVV10 relaxation of a clean slab (80 atoms): 767 s on 16 vCPUs (AMD EPYC).", "search for sites and paths on the learned potential PET-MAD-S v1.6.0 (81 atoms): 358 s on 8 vCPUs (AMD EPYC).", "r²SCAN+rVV10 single points that steer the search in the DFT code, 3 runs (81 atoms): 169 to 388 s each on 16 vCPUs (AMD EPYC).", "search for sites and paths on the learned potential PET-MAD-S v1.6.0, corrected to the DFT points so far, 2 runs (81 atoms): 244 to 256 s each on 8 vCPUs (AMD EPYC).", "r²SCAN+rVV10 points that settle a minimum, and its search for lower states, in the DFT code, 3 runs (81 atoms): 798 to 1,295 s each on 16 vCPUs (AMD EPYC).", "r²SCAN+rVV10 points that settle a saddle, and its search for lower states, in the DFT code (81 atoms): 1,280 s on 16 vCPUs (AMD EPYC).", "r²SCAN+rVV10 single point of a clean slab, with the search for lower states, in the DFT code (80 atoms): 1,127 s on 16 vCPUs (AMD EPYC).", "r²SCAN+rVV10 states of a free atom in the DFT code (1 atoms): 60 s on 8 vCPUs (AMD EPYC).", "r²SCAN+rVV10 single points for the adatom's vibrations in the DFT code, 2 runs (81 atoms): 975 to 1,231 s each on 16 vCPUs (AMD EPYC, Intel Xeon).", "PBEsol relaxation of a bulk metal in the DFT code (2 atoms): 8 s on 8 vCPUs (AMD EPYC).", "PBEsol relaxation of a clean slab, 2 runs (80 atoms): 22 to 273 s each on 16 vCPUs (AMD EPYC).", "PBEsol single point of a clean slab, with the search for lower states, in the DFT code (80 atoms): 273 s on 16 vCPUs (AMD EPYC).", "PBEsol states of a free atom in the DFT code (1 atoms): 14 s on 8 vCPUs (AMD EPYC).", "PBEsol points that settle a minimum, and its search for lower states, in the DFT code, 2 runs (81 atoms): 334 to 341 s each on 16 vCPUs (AMD EPYC).", "PBEsol points that settle a saddle, and its search for lower states, in the DFT code (81 atoms): 403 s on 16 vCPUs (AMD EPYC).", "RPBE relaxation of a bulk metal in the DFT code (2 atoms): 8 s on 8 vCPUs (AMD EPYC).", "RPBE relaxation of a clean slab, 2 runs (80 atoms): 22 to 279 s each on 16 vCPUs (AMD EPYC).", "RPBE single point of a clean slab, with the search for lower states, in the DFT code (80 atoms): 388 s on 16 vCPUs (AMD EPYC).", "RPBE states of a free atom in the DFT code (1 atoms): 16 s on 8 vCPUs (AMD EPYC).", "RPBE points that settle a minimum, and its search for lower states, in the DFT code, 2 runs (81 atoms): 296 to 336 s each on 16 vCPUs (AMD EPYC).", "RPBE points that settle a saddle, and its search for lower states, in the DFT code (81 atoms): 475 s on 16 vCPUs (AMD EPYC)."]}